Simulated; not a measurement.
{"formula": "Ta2Ru5CuB2", "space_group": "P4/mbm", "property": "relaxed structure and formation energy", "method": {"name": "r²SCAN", "program": "dft", "known_error": "On alloys and other crystals with few anions or none in our tests, it missed measured formation enthalpies by 0.05 eV per atom and volumes by 1.5% on average. Its competing phases and elements may have used any of our builds. Put on one zero, their energies agreed within 0.13 meV per atom in nine of ten, but about one magnetic run in fifty ended in another state."}, "notes": ["A learned potential took the relaxation's first steps, and DFT finished it. No distortion of lower symmetry was looked for, except any that an order of spins or orbitals brings, so the crystal may be unstable against one.", "The values with spin–orbit coupling rest on a further run, with no atom moved. All the others leave it out.", "The hull is built from a list of measured and predicted phases of these elements, in the same method. Most of those were relaxed by a learned potential and then loosely by DFT, which in a few left the potential's cell as it was.", "In our tests the cohesive energies of 22 transition metals missed by 0.4 eV per atom on average, and a compound carries its elements' errors in proportion.", "The states at the Fermi level are averaged over about 0.1 eV.", "A label such as Ru1 counts that element's sites, in the structure's order.", "Our list of phases has no other structure of this formula, so none was compared."], "values": {"formation_energy_eV_per_atom": -0.409, "energy_above_hull_meV_per_atom": 27, "cohesive_energy_eV_per_atom": 6.78, "band_gap_eV": 0.0, "states_at_fermi_level_per_eV_per_atom": 0.62, "unenhanced_sommerfeld_coefficient_mJ_per_K2_per_mol_of_atoms": 1.47, "density_g_per_cm3": 12.57, "volume_Å3_per_atom": 12.59, "magnetic_order": "none", "formation_energy_with_spin_orbit_eV_per_atom": -0.41, "band_gap_with_spin_orbit_eV": 0.0, "states_at_fermi_level_with_spin_orbit_per_eV_per_atom": 0.63, "dimensions_of_bonding": 3, "is_polar": false, "nearest_neighbours_Å": {"Ru–B": 2.16, "Ru–Cu": 2.55, "Ta–B": 2.55}, "neighbours": {"Ta": "3 B (1 at 2.55 and 2 at 2.81 Å), 10 Ru (2 at 2.74, 4 at 2.76 and 4 at 2.92 Å) and 2 Ta at 3.00 Å", "Ru1": "4 B at 2.22 Å, 6 Ru (4 at 2.71 and 2 at 3.00 Å) and 4 Ta at 2.74 Å", "Ru2": "2 B at 2.16 Å (88° apart), 2 Cu at 2.55 Å, 6 Ru at 2.71 to 3.00 Å and 4 Ta (2 at 2.76 and 2 at 2.92 Å)", "Cu": "8 Ru at 2.55 Å [cube]", "B": "6 Ru (4 at 2.16 and 2 at 2.22 Å) and 3 Ta (1 at 2.55 and 2 at 2.81 Å)"}, "shortest_distances_of_other_pairs_Å": {"Cu–Cu": 3.0, "Ta–Cu": 3.37}, "lowest_mixture_of_other_formulas": [{"formula": "Ta3Ru5B2", "space_group": "P4/mbm", "share_of_atoms": 0.667, "formation_energy_eV_per_atom": -0.583, "structure_is_from": "the Materials Project"}, {"formula": "RuB", "space_group": "P-6m2", "share_of_atoms": 0.133, "formation_energy_eV_per_atom": -0.356, "structure_is_by_analogy": true}, {"formula": "Cu", "share_of_atoms": 0.1}, {"formula": "Ru", "share_of_atoms": 0.1}], "energy_above_that_mixture_meV_per_atom": 27}, "structure": {"cell": {"a": 9.155, "c": 3.004}, "sites": [["Ta", "4g", 0.1771, 0.6771, 0], ["Ru", "2c", 0, 0.5, 0.5], ["Ru", "8j", 0.0732, 0.2132, 0.5], ["Cu", "2a", 0, 0, 0], ["B", "4g", 0.374, 0.874, 0]], "relaxed_in": "r²SCAN", "before_relaxation": {"source": "a calculated one from the Alexandria database", "space_group": "P4/mbm", "cell": {"a": 9.24, "c": 3.021}, "sites": [["Ta", "4g", 0.1771, 0.6771, 0], ["Ru", "2c", 0, 0.5, 0.5], ["Ru", "8j", 0.0725, 0.2138, 0.5], ["Cu", "2a", 0, 0, 0], ["B", "4g", 0.3741, 0.8741, 0]]}}, "notes_on_the_results": {"notes": ["The formation energy is relative to bcc Ta, hcp Ru, fcc Cu and α-rhombohedral B.", "No lower state came from starting with parallel or opposed spins."]}, "run_times": {"relaxation_and_ground_state": ["The learned potential PET-MAD, first guess at the structure, which DFT may not use (20 atoms): 21 s on 4 vCPUs (Intel Xeon).", "r²SCAN single point, 6 runs (20 atoms): from 10 s (126 k-points, light settings) to 36 s (126 k-points, spin-polarised, light settings) on 4 vCPUs (AMD EPYC), summing to 2.0 min.", "r²SCAN single point, 6 runs: from 7 s (20 atoms, 126 k-points, spin-polarised, light settings) to 28 s (40 atoms, 72 k-points, spin-polarised, light settings) on 16 vCPUs, summing to 89 s.", "r²SCAN relaxation (20 atoms, 144 k-points, 5 steps): 12 s on 16 vCPUs (Intel Xeon).", "r²SCAN single point with band energies (20 atoms, 162 k-points, bands at 114 k-points): 18 s on 16 vCPUs (Intel Xeon).", "r²SCAN single point with density of states (20 atoms, 108 k-points, 864-point k-mesh for the density of states): 12 s on 16 vCPUs (AMD EPYC).", "r²SCAN+SOC single point with density of states (20 atoms, 108 k-points, 864-point k-mesh for the density of states): 1.9 min on 16 vCPUs (Intel Xeon).", "Together these used 75 vCPU-minutes."]}}